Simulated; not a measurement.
{"formula": "TaNbNi2B2", "space_group": "Amm2", "property": "electric field gradients and quadrupole couplings", "method": {"name": "r²SCAN", "program": "our DFT code", "known_error": "In our tests on 74 crystals, 83 quadrupole couplings of various elements lay typically 10% from the measured ones, and within 25% four times in five, though small ones can be far off."}, "notes": ["The gradients are for atoms at rest. Vzz is the tensor's principal value of largest size. A coupling is the size of eQVzz/h, for the isotope's tabulated quadrupole moment Q (Stone, IAEA, INDC(NDS)-0833, 2021). A site's number counts its element's sites in the structure's order.", "Spin–orbit coupling is left out, which can move the gradients at and beside Ta. In our tests it moved some heavy elements' by next to nothing, and Bi's in Bi₂Se₃ by over half."], "caution": "Some of these results are doubtful; see the notes after them.", "structure": {"cell": {"a": 3.059, "b": 3.271, "c": 13.231}, "sites": [["Ta", "2a", 0, 0, 0], ["Nb", "2b", 0.5, 0, 0.1978], ["Ni", "2a", 0, 0, 0.8041], ["Ni", "2b", 0.5, 0, 0.3952], ["B", "2a", 0, 0, 0.6337], ["B", "2b", 0.5, 0, 0.5636]], "relaxed_in": "r²SCAN", "starting_structure": "a calculated one from the Open Quantum Materials Database"}, "values": {"sites": {"Ta": {"Vzz_1e21_V_per_m2": -5.12, "asymmetry": 0.68, "isotope": "181Ta", "quadrupole_coupling_size_MHz": 392, "highest_NQR_line_MHz": 80.0}, "Nb": {"Vzz_1e21_V_per_m2": -2.5, "asymmetry": 0.0, "isotope": "93Nb", "quadrupole_coupling_size_MHz": 19.3, "highest_NQR_line_MHz": 3.22}, "Ni1": {"Vzz_1e21_V_per_m2": 2.28, "asymmetry": 0.13, "isotope": "61Ni", "quadrupole_coupling_size_MHz": 8.91, "highest_NQR_line_MHz": 4.47}, "Ni2": {"Vzz_1e21_V_per_m2": 2.46, "asymmetry": 0.0, "isotope": "61Ni", "quadrupole_coupling_size_MHz": 9.65, "highest_NQR_line_MHz": 4.82}, "B1": {"Vzz_1e21_V_per_m2": -0.08, "asymmetry": 0.89, "Vzz_axis": "along b", "isotope": "11B", "quadrupole_coupling_size_MHz": 0.077, "highest_NQR_line_MHz": 0.044}, "B2": {"Vzz_1e21_V_per_m2": 0.09, "asymmetry": 0.83, "Vzz_axis": "along c", "isotope": "11B", "quadrupole_coupling_size_MHz": 0.088, "highest_NQR_line_MHz": 0.049}}}, "ground_state": {"method": "r²SCAN", "program": "our DFT code", "energy_above_hull_meV_per_atom": 29, "magnetic_order": "none"}, "notes_on_the_results": {"notes": ["By Löwdin's projections, B1's p orbital along the axis of Vzz holds 0.93 electrons, and the two across it 0.89 each on average; B2's p orbital along the axis of Vzz holds 0.95 electrons, and the two across it 0.90 each on average. These counts move charge from anions to cations, so they compare only between sites with like neighbours, and to about 0.03 electron. In our tests an imbalance of under 0.2 electron followed the gradient poorly.", "The gradient at Ni1 and Ni2 is less sure than the known error says. In our repeats of gradients over 0.3 × 10²¹ V/m² that passed our other checks, our DFT code's and VASP's sizes differed by over a quarter at 17 of 48 sites of Ni and 12 of 44 of Ir, against 4% of all others.", "At Ta, Nb, Ni1 and Ni2, a coarser mesh of k-points may change the gradient by up to a quarter, or by 0.04 × 10²¹ V/m² where it is small.", "Where the asymmetry is near 1, Vzz's sign and axis say little."]}, "run_times": {"this_property": ["Our DFT code, r²SCAN single point with electric field gradients (6 atoms, 6,300 k-points): 29 s on 16 vCPUs (AMD EPYC).", "Our DFT code, r²SCAN single point with electric field gradients (6 atoms, 2,816 k-points): 55 s on 4 vCPUs (AMD EPYC).", "Our DFT code, r²SCAN single point (6 atoms, 1,404 k-points): 28 s on 4 vCPUs (AMD EPYC).", "Together these used 13 vCPU-minutes."]}}